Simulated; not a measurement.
{"formula": "Ag2CdSiSeS3", "space_group": "Cm", "property": "spin–orbit splittings at the band edges", "method": {"name": "r²SCAN with spin–orbit coupling", "program": "dft", "known_error": "In our tests on 11 semiconductors with no atom heavier than tellurium, r²SCAN's split-off energies were typically 5% under the measured ones (in Carrier and Wei, arXiv:cond-mat/0403409), while its gaps are usually too narrow, and its spin splittings have had only one test against measurement (Sakano et al., arXiv:1205.3005)."}, "notes": ["The bands, and so the gap, were made self-consistent with spin–orbit coupling, with no atom moved.", "Coordinates of k are in the reciprocal axes of the conventional cell.", "The remaining notes are on the crystal's structure and ground state.", "r²SCAN puts Cu's and Ag's filled d levels too high, so such a compound's gap is typically 0.6 to 1.1 eV too narrow, and can close."], "structure": {"cell": {"a": 8.005, "b": 7.881, "c": 7.051, "beta": 124.03}, "sites": [["Ag", "4b", 0, 0.2283, 0], ["Cd", "2a", 0.4806, 0, 0.4857], ["Si", "2a", 0.9771, 0, 0.4824], ["Se", "2a", 0.3209, 0, 0.7286], ["S", "2a", 0.8672, 0, 0.6972], ["S", "4b", 0.3756, 0.2827, 0.2623]], "relaxed_in": "r²SCAN", "starting_structure": "a calculated one from the Open Quantum Materials Database"}, "values": {"r²SCAN_gap_without_the_coupling_eV": 1.22, "r²SCAN_gap_with_the_coupling_eV": 1.21, "valence_top_at": "near k = (0.92, 0, −0.22)", "conduction_bottom_at": "near k = (0.01, 0, 0)", "valence_spin_splitting_meV": 21, "conduction_spin_splitting_meV": 1, "conduction_spin_splitting_coefficient_α_eV_Å": 0.12}, "ground_state": {"method": "r²SCAN", "program": "dft", "energy_above_hull_meV_per_atom": 25, "magnetic_order": "none"}, "notes_on_the_results": {"notes": ["Without the coupling, neither edge is a threefold level that lies clear of the other bands, so no split-off energy is given.", "Spins at the valence edge: the band's two branches lie 21 meV apart, with their spins along [0 1 0]. The edge is a valley away from the k-points at which time reversal makes them meet, so it has no Rashba coefficient. Of such points the band comes nearest to the edge at the zone-boundary point k = (0, 1, 0), 20 meV lower, near which its branches part by 2αk, with α of 0.09 eV Å along [0 1 0], 0.05 roughly along [1 0 1], and next to nothing at right angles to both.", "Spins at the conduction edge: the band's two branches lie within 1 meV of each other. Near Γ they part by 2αk, with a linear coefficient α of 0.12 eV Å roughly along [1 0 0] and next to nothing across it. The spins keep mostly to one axis, along [0 1 0]. Their component along it makes up 98% of their squared length, with each direction of k weighted by its splitting squared."]}, "run_times": {"this_property": ["r²SCAN+SOC single point with band energies (8 atoms, 60 k-points, with a search for the band edges): 2.6 min on 16 vCPUs (AMD EPYC)."]}}